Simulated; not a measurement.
{"formula": "Mg2AgAl3", "space_group": "P6_3/mmc", "property": "electric field gradients and quadrupole couplings", "method": {"name": "r²SCAN", "program": "dft", "known_error": "In our tests on 74 crystals, 83 quadrupole couplings of various elements lay typically 10% from the measured ones, and within 25% four times in five, though small ones can be far off."}, "notes": ["The gradients are for atoms at rest. Vzz is the tensor's principal value of largest size. A coupling is the size of eQVzz/h, for the isotope's tabulated quadrupole moment Q (Stone, IAEA, INDC(NDS)-0833, 2021)."], "caution": "Some of these results are doubtful; see the notes after them.", "structure": {"cell": {"a": 5.399, "c": 8.582}, "sites": [["Mg", "4f", "1/3", "2/3", 0.0656], ["Ag", "2a", 0, 0, 0], ["Al", "6h", 0.8289, 0.6578, 0.25]], "relaxed_in": "r²SCAN", "starting_structure": "a guess, made by putting other elements into another crystal's structure, and relaxing or resizing it with learned potentials"}, "values": {"sites": {"Mg": {"Vzz_1e21_V_per_m2": -0.19, "asymmetry": 0.0, "isotope": "25Mg", "quadrupole_coupling_size_MHz": 0.901, "highest_NQR_line_MHz": 0.27}, "Ag": {"Vzz_1e21_V_per_m2": -4.52, "asymmetry": 0.0}, "Al": {"Vzz_1e21_V_per_m2": 0.48, "asymmetry": 0.78, "Vzz_axis": "at right angles to c", "isotope": "27Al", "quadrupole_coupling_size_MHz": 1.7, "highest_NQR_line_MHz": 0.466}}}, "ground_state": {"method": "r²SCAN", "program": "dft", "energy_above_hull_meV_per_atom": 8, "magnetic_order": "none"}, "notes_on_the_results": {"notes": ["By Löwdin's projections, Al's p orbital along the axis of Vzz holds 0.97 electrons, and the two across it 0.94 each on average. These counts move charge from anions to cations, so they compare only between sites with like neighbours, and to about 0.03 electron. In our tests an imbalance of under 0.2 electron followed the gradient poorly.", "At Mg and Ag, a coarser mesh of k-points may change the gradient by up to a quarter, or by 0.04 × 10²¹ V/m² where it is small."]}, "run_times": {"this_property": ["r²SCAN single point with electric field gradients (12 atoms, 1,152 k-points): 7 s on 16 vCPUs (AMD EPYC).", "r²SCAN single point with electric field gradients (12 atoms, 486 k-points): 11 s on 4 vCPUs (AMD EPYC).", "r²SCAN single point (12 atoms, 486 k-points): 14 s on 4 vCPUs (AMD EPYC).", "Together these used 3.5 vCPU-minutes."]}}